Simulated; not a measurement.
{"title": "an adsorbed CuCl taking Cl from the terrace, and leaving as CuCl₂, on Cu(111) with 1 Cl on the cell's terrace", "sort": "a metal adatom's uptake of a ligand, and its desorption", "process": "chemical etching, by neutral molecules or atoms in a vacuum, with no ions, light or solvent", "equation": "*CuCl + *Cl → CuCl₂(g)", "notation": "A star marks an atom or group that is bound to the metal, and (g) one molecule in the gas. The adatom is written with every ligand that touches it, whether or not that also touches the terrace.", "surface": "Cu(111), with one Cu adatom as *CuCl, and 1 further Cl on the terrace in each cell (1.1 per nm²). A learned potential relaxed 240 arrangements, and DFT 3 of the lowest that have just those ligands on the adatom, a further Cl near it and a whole terrace. The lowest that kept those ligands and the terrace in DFT is used, and another form may be lower.", "series": [{"series": "A metal's adatom takes a ligand from the terrace and desorbs (the element that it takes: Cl; the atoms of that element that it already has: 1; its other ligands, which are O atoms: 0; the atoms of that element on the cell's terrace: 1)", "what_changes": "the metal and its face", "here": "Cu on Cu(111)"}, {"series": "A metal's adatom takes a ligand from the terrace and desorbs (the metal and its face: Cu on Cu(111); the atoms of that element that it already has: 1; its other ligands, which are O atoms: 0; the atoms of that element on the cell's terrace: 1)", "what_changes": "the element that it takes", "here": "Cl"}, {"series": "A metal's adatom takes a ligand from the terrace and desorbs (the metal and its face: Cu on Cu(111); the element that it takes: Cl; its other ligands, which are O atoms: 0; the atoms of that element on the cell's terrace: 1)", "what_changes": "the atoms of that element that it already has", "here": 1}, {"series": "A metal's adatom takes a ligand from the terrace and desorbs (the metal and its face: Cu on Cu(111); the element that it takes: Cl; the atoms of that element that it already has: 1; its other ligands, which are O atoms: 0)", "what_changes": "the atoms of that element on the cell's terrace", "here": 1}], "method": {"slab": "The slab was cut from the bulk crystal, with 4 atomic layers. The lowest 2 are held at the bulk's places. For this record DFT relaxed all but the 32 held atoms of the slab's 67 (Cu₆₅Cl₂), in a periodic cell of 10.07 by 10.07 Å at 120° (0.88 nm²) that is 22.5 Å high.", "dft": "Plane-wave PAW DFT, with a cutoff of 510 eV (around which the plane waves fade out), a 4×4 mesh of k-points shifted from Γ by 0.5 and 0.5 of a step, Gaussian smearing of 0.2 eV and a dipole correction. Each gas is one molecule in a box, at the same cutoff. Structures were converged on r²SCAN+rVV10's own forces, to 0.03 eV/Å unless a doubt says otherwise, by our optimiser, in which a learned potential only chooses the next point. Each energy is then a single point with a search for lower electronic states, magnetic ones included. The values in rev-vdW-DF2 and RPBE are such single points on r²SCAN+rVV10's structures, and not those methods' own minima or saddles. RPBE has no dispersion term, so can put a state that dispersion binds, as it does a large adsorbed molecule, far too high.", "search": "Paths were searched with the potential PET-MAD (PET-MAD-S 1.6, learned from r²SCAN without spin), with D3(BJ) added. From 2 choices of reacting atoms it relaxed 111 poses with the bonds half made, tried to climb from 6 of them to saddles, and drove the bonds from 10 other starts, and found 11 paths, repeats included. The choices were of these sorts: with Cl pulled along the terrace; with Cl pulled off the terrace. 4 of the lowest paths were then tried in DFT. The record gives the lowest, preferring those without side reactions. Each saddle has a negative curvature in DFT, and was followed down on both sides. A lower path, or another reaction altogether, may exist. Beside those counts, a second search from 24 new starts, with another learned potential, offered DFT one further path. The path leaves out a move of over 1 Å on the terrace. So a learned potential tried 261 hops, turns and uptakes, in search of a whole route, with any minima that the terrace's symmetry or an exchange of like atoms relates taken as one. DFT sized 1 route, by a few steps of relaxation at new minima, and across the proposed modes of new saddles.", "zero_point_terms": "They are harmonic, from the vibrations of 9 atoms at and around the reacting bonds, with all the others held.", "warnings": "The optimiser's points go through the program's interface for dynamics, which can warn of a trajectory's energy whenever the search jumps to an unrelated structure. A real change of electronic state at a given structure shows against its single point, and is then listed as a doubt."}, "known_errors": ["This sort of step hasn't been checked against measurements. In a related check of 14 measured bonds of H, O, Cl and I atoms to metals, r²SCAN+rVV10 overbound by a mean 12% (28% in the four with a halogen), where RPBE erred by 5%.", "In 25 such steps whose site and path were searched again, from other seeds and harder, the barrier moved by a mean 0.09 eV (16%). It fell by 0.1 to 0.2 eV in four, and rose by 0.1 to 0.5 eV in six. ", "Energies are electronic ones, extrapolated to no smearing, with no zero-point, thermal or entropy terms and no spin–orbit coupling. They hold for this slab and coverage, and the slab's size wasn't varied for this case.", "The adatom stands for one that a step edge, an ion or earlier etching has supplied, and the cost of making it isn't included. Real metals often etch through a thicker reacted layer, or as dimers and trimers, which weren't calculated."], "doubts": ["The leaving molecule has an open shell, for which semilocal DFT without spin–orbit coupling is less sure. That bears only on the energies to the gas.", "Some of these results are doubtful; see the notes after them."], "reacting_bonds": {"mechanism_searched": "The adatom binds one more Cl, which may also stay bound to the terrace. The path ends at the adsorbed CuCl₂, if that has a minimum, and the desorption is then given only as an energy.", "bonds_to_form": ["Cu65–Cl67"], "bonds_free_to_break_or_stay": ["Cu64–Cl67", "Cu59–Cl67", "Cu60–Cl67"]}, "outcome": "One saddle was found on the path. The step's largest rise is from the path's end to the products apart. The barrier's saddle is that of the approach across the terrace, with the new bond's atoms still 3.3 Å apart. The barrier counts from before a move of 4.6 Å to the path's start, whose own saddle wasn't located. At the path's end the new ligand is on 1 terrace atom.", "values": [{"quantity": "barrier", "definition": "The energy of the saddle less that of the surface before the step. The path itself starts 0.04 eV above the latter, and no saddle between those two was converged.", "eV": {"r²SCAN+rVV10": 0.19, "rev-vdW-DF2": 0.19, "RPBE": 0.2}, "agreement": "The slab's 2 methods with dispersion span 0.00 eV, or 0% of r²SCAN+rVV10's value.", "zero_point_term_to_add_eV": {"r²SCAN+rVV10": -0.01}}, {"quantity": "reverse barrier", "definition": "The energy of the saddle less that of the path's end.", "eV": {"r²SCAN+rVV10": 0.31, "rev-vdW-DF2": 0.36, "RPBE": 0.47}, "agreement": "The slab's 2 methods with dispersion span 0.05 eV, or 16% of r²SCAN+rVV10's value.", "zero_point_term_to_add_eV": {"r²SCAN+rVV10": -0.01}}, {"quantity": "largest rise", "definition": "Each method's own largest rise from one state to a later one, between the reactants and the products, among the states that it calculated. In r²SCAN+rVV10 it's from the path's end to the products apart.", "eV": {"r²SCAN+rVV10": 3.4, "rev-vdW-DF2": 2.92, "RPBE": 1.85}, "agreement": "The slab's 2 methods with dispersion span 0.48 eV, or 14% of r²SCAN+rVV10's value.", "zero_point_term_to_add_eV": {"r²SCAN+rVV10": -0.02}}, {"quantity": "reaction energy", "definition": "The energy of the products apart less that of the surface before the step. It's negative where the step releases energy. The surface after was relaxed from this path's end, and may not be in its lowest form.", "eV": {"r²SCAN+rVV10": 3.28, "rev-vdW-DF2": 2.75, "RPBE": 1.57}, "agreement": "The slab's 2 methods with dispersion agree on the sign, and span 0.53 eV, or 16% of r²SCAN+rVV10's value. RPBE, without dispersion, has the same sign as r²SCAN+rVV10.", "zero_point_term_to_add_eV": {"r²SCAN+rVV10": -0.02}}, {"quantity": "reaction energy before anything leaves", "definition": "The energy of the path's end less that of the surface before the step. The path's end may not be the adsorbed product's lowest form.", "eV": {"r²SCAN+rVV10": -0.12, "rev-vdW-DF2": -0.17, "RPBE": -0.27}, "agreement": "The slab's 2 methods with dispersion agree on the sign, and span 0.05 eV, or 42% of r²SCAN+rVV10's value. RPBE, without dispersion, has the same sign as r²SCAN+rVV10.", "zero_point_term_to_add_eV": {"r²SCAN+rVV10": 0.0}}, {"quantity": "desorption energy of what leaves", "definition": "The energy of the products apart less that of the path's end. It includes the surface's relaxation afterwards, and no barrier to it was searched for. The path's end may not be the adsorbed product's lowest form.", "eV": {"r²SCAN+rVV10": 3.4, "rev-vdW-DF2": 2.92, "RPBE": 1.85}, "agreement": "The slab's 2 methods with dispersion agree on the sign, and span 0.48 eV, or 14% of r²SCAN+rVV10's value. RPBE, without dispersion, has the same sign as r²SCAN+rVV10.", "zero_point_term_to_add_eV": {"r²SCAN+rVV10": -0.02}}], "rate_constants": {"about": "log₁₀ of rates in s⁻¹ over one saddle at one site, by harmonic transition-state theory. Each takes its method's energies, and r²SCAN+rVV10's quantum vibrations of the atoms that the zero-point terms cover, with those under 50 cm⁻¹ raised to that. The spread is that of the methods with dispersion. It isn't the whole error, since tunnelling, other paths, anharmonic motion and the other atoms' entropy are left out. None is given where a barrier is too low for the theory, or from a molecule that the method binds by under 3kT. They haven't been checked against measurements, and aren't rates of growth or etching.", "tables": [{"of": "From the surface before the step over the saddle. The products lie above this saddle, so the whole step can be far slower.", "rates": [{"celsius": 25, "log10_per_second": {"r²SCAN+rVV10": 9.4, "rev-vdW-DF2": 9.4, "RPBE": 9.3}, "spread_in_decades": 0.0}, {"celsius": 250, "log10_per_second": {"r²SCAN+rVV10": 10.7, "rev-vdW-DF2": 10.8, "RPBE": 10.7}, "spread_in_decades": 0.1}, {"celsius": 600, "log10_per_second": {"r²SCAN+rVV10": 11.5, "rev-vdW-DF2": 11.5, "RPBE": 11.5}, "spread_in_decades": 0.0}]}, {"of": "Backwards from the path's end over the saddle.", "rates": [{"celsius": 25, "log10_per_second": {"r²SCAN+rVV10": 7.4, "rev-vdW-DF2": 6.6, "RPBE": 4.8}, "spread_in_decades": 0.8}, {"celsius": 250, "log10_per_second": {"r²SCAN+rVV10": 9.7, "rev-vdW-DF2": 9.2, "RPBE": 8.2}, "spread_in_decades": 0.5}, {"celsius": 600, "log10_per_second": {"r²SCAN+rVV10": 10.9, "rev-vdW-DF2": 10.6, "RPBE": 10.0}, "spread_in_decades": 0.3}]}]}, "notes": ["A separate search found no form of the adsorbed product that lies more than 0.05 eV below the path's end in r²SCAN+rVV10.", "The first search's path had its top at +0.19 eV from the surface before the step in r²SCAN+rVV10, and a saddle at which none of the step's bonds was clearly changing. So the search was repeated from another seed. That gave a path whose saddles and end reach +0.20 eV, and whose reaction energy, with any further reactions, is +3.28 eV. It was less sound or not clearly better, so this record gives the first. The first's reaction energy is +3.28 eV.", "rev-vdW-DF2's values are less sure, since the program warned of the leaving gas (fractionally occupied shell)."], "states": {"about": "All of these are r²SCAN+rVV10's, unless a key names another method. An atom's number is its place in the cell, and a bonded neighbour is any atom within about 1.3 times the sum of the covalent radii, which at a saddle can be a mere contact. Energies count from the surface before the step, with any arriving gas far away. An imaginary wavenumber is from DFT's curvature along a direction that the optimiser's model gave, so its size is a lower limit. Atoms' moments are Hirshfeld's. Where a molecule has no bound empty level, its LUMO is a state of its box. A d band's centre is taken from 10 eV below the Fermi level to 5 eV above. The dipole is the whole cell's, and is positive where its positive end is on top.", "in_order": [{"state": "the surface before the step", "is": "a minimum", "energy_eV": 0.0, "lengths_Å": {"Cu65–Cl67": 4.57, "Cu64–Cl67": 2.38, "Cu59–Cl67": 2.35, "Cu60–Cl67": 2.35}, "bonded_neighbours_Å": {"Cu59": "Cl67 2.35, 9 Cu at 2.46 to 2.60", "Cu60": "Cl67 2.35, 9 Cu at 2.48 to 2.62", "Cu64": "Cl67 2.38, 9 Cu at 2.45 to 2.62", "Cu65": "Cl66 2.20, Cu53 2.34, Cu49 2.34, Cu52 2.44", "Cl67": "Cu59 2.35, Cu60 2.35, Cu64 2.38"}, "bader_charges_e": {"Cu59": 0.15, "Cu60": 0.14, "Cu64": 0.16, "Cu65": 0.29, "Cl67": -0.54}, "work_function_eV": 5.09, "d_band_centres_from_the_fermi_level_eV": {"Cu59": -2.76, "Cu60": -2.78, "Cu64": -2.72, "Cu65": -2.25}, "dipole_e_Å": -0.07}, {"state": "the path's start", "is": "a minimum", "energy_eV": 0.04, "lengths_Å": {"Cu65–Cl67": 3.98, "Cu64–Cl67": 2.38, "Cu59–Cl67": 2.35, "Cu60–Cl67": 2.36}, "other_bonds_since_the_reactants": "Cu50–Cu65, Cu61–Cu65 and Cu62–Cl66 formed, and Cu52–Cu65, Cu53–Cu65 and Cu54–Cl66 parted"}, {"state": "the saddle", "is": "a saddle", "energy_eV": 0.19, "lengths_Å": {"Cu65–Cl67": 3.32, "Cu64–Cl67": 2.44, "Cu59–Cl67": 2.34, "Cu60–Cl67": 2.37}, "angles_deg": {"Cu64–Cl67–Cu65": 52, "Cu59–Cl67–Cu65": 119, "Cu60–Cl67–Cu65": 81}, "imaginary_wavenumber_per_cm": 36, "bonded_neighbours_Å": {"Cu59": "Cl67 2.34, 9 Cu at 2.49 to 2.65", "Cu60": "Cl67 2.37, 9 Cu at 2.48 to 2.62", "Cu64": "Cl67 2.44, 10 Cu at 2.47 to 2.66", "Cu65": "Cl66 2.21, Cu61 2.32, Cu49 2.33, Cu64 2.66, Cu50 2.72", "Cl67": "Cu59 2.34, Cu60 2.37, Cu64 2.44"}, "bader_charges_e": {"Cu59": 0.14, "Cu60": 0.14, "Cu64": 0.13, "Cu65": 0.32, "Cl67": -0.56}, "work_function_eV": 5.01, "dipole_e_Å": -0.03, "other_bonds_since_the_reactants": "Cu50–Cu65, Cu50–Cl66 and Cu61–Cu65 formed, and Cu52–Cu65, Cu53–Cu65 and Cu54–Cl66 parted"}, {"state": "the path's end", "is": "a minimum", "energy_eV": -0.12, "lengths_Å": {"Cu65–Cl67": 2.14, "Cu64–Cl67": 2.34, "Cu59–Cl67": 3.59, "Cu60–Cl67": 3.57}, "bonded_neighbours_Å": {"Cu59": "9 Cu at 2.48 to 2.54", "Cu60": "9 Cu at 2.49 to 2.55", "Cu64": "Cl67 2.34, 9 Cu at 2.54 to 2.58", "Cu65": "Cl66 2.14, Cl67 2.14, Cu49 2.48, Cu61 2.48", "Cl67": "Cu65 2.14, Cu64 2.34"}, "bader_charges_e": {"Cu59": -0.01, "Cu60": 0.0, "Cu64": 0.16, "Cu65": 0.55, "Cl67": -0.54}, "work_function_eV": 5.12, "dipole_e_Å": -0.08, "other_bonds_since_the_reactants": "Cu50–Cl66 and Cu61–Cu65 formed, and Cu52–Cu65, Cu53–Cu65 and Cu54–Cl66 parted"}, {"state": "the surface after the step", "is": "a minimum", "bonded_neighbours_Å": {"Cu59": "9 Cu at 2.50 to 2.52", "Cu60": "9 Cu at 2.50 to 2.52", "Cu64": "9 Cu at 2.50 to 2.52"}, "bader_charges_e": {"Cu59": -0.03, "Cu60": -0.03, "Cu64": -0.03}, "work_function_eV": 4.93, "dipole_e_Å": 0.0}, {"state": "the leaving gas", "is": "a molecule of CuCl₂", "lengths_Å": {"Cu65–Cl67": 2.03}, "bonded_neighbours_Å": {"Cu65": "Cl67 2.03, Cl66 2.03", "Cl67": "Cu65 2.03"}, "bader_charges_e": {"Cu65": 0.87, "Cl67": -0.43}, "moments_muB": {"molecule": 1.0, "Cu65": 0.49, "Cl66": 0.26, "Cl67": 0.26}, "homo_lumo_gap_eV": {"r²SCAN+rVV10": 0.42}}]}, "structures": {"about": "Positions in Å of the reacting groups and the atoms that hold them, with the vacuum along +z. The minima and saddles are r²SCAN+rVV10's. The slab is periodic in its plane, so two bonded atoms may be printed a cell apart.", "the path's start": "Cu49 0.00 5.84 12.20; Cu50 -1.22 8.04 12.05; Cu59 -2.52 1.40 12.18; Cu60 -3.83 3.65 12.17; Cu61 -2.52 5.80 12.04; Cu62 -3.77 7.99 12.30; Cu64 -1.22 3.66 12.22; Cu65 -1.47 6.71 13.95; Cl66 -3.35 7.63 14.61; Cl67 -2.57 2.88 14.01", "the saddle": "Cu49 0.08 5.82 12.06; Cu50 -1.26 7.97 12.25; Cu59 -2.52 1.42 12.19; Cu60 -3.84 3.65 12.19; Cu61 -2.59 5.82 11.99; Cu62 -3.80 8.01 12.20; Cu64 -1.22 3.73 12.31; Cu65 -1.30 5.84 13.93; Cl66 -2.27 7.73 14.51; Cl67 -2.65 2.81 14.06", "the path's end": "Cu49 0.03 5.82 12.08; Cu50 -1.27 7.99 12.27; Cu59 -2.53 1.45 12.12; Cu60 -3.81 3.64 12.12; Cu61 -2.57 5.82 12.08; Cu62 -3.81 8.00 12.13; Cu64 -1.27 3.65 12.26; Cu65 -1.26 5.80 14.19; Cl66 -1.28 7.91 14.60; Cl67 -1.24 3.70 14.60"}, "notes_on_the_results": {"doubts": ["At the saddle none of the step's own bonds is clearly forming or breaking: each is either well beyond a bond's length or little changed by the unstable mode, in which Cl66 moves most. So it's either a very loose saddle or that of another motion on the way, such as a group's turning. Values that rest on it are this path's, and a better path may lie lower."]}, "run_times": ["search for an adatom's site with the learned potential PET-MAD and D3(BJ), 2 runs (67 atoms): 312 to 498 s each on 16 vCPUs (AMD EPYC).", "r²SCAN+rVV10 relaxation, with the learned potential PET-MAD choosing the steps, 9 runs (64 to 67 atoms): 93 to 280 s each on 16 vCPUs (AMD EPYC, AMD EPYC 9755, Intel Xeon).", "r²SCAN+rVV10 single point, with a search for lower electronic states, 14 runs (64 to 67 atoms): 479 to 947 s each on 16 vCPUs (AMD EPYC).", "r²SCAN+rVV10 relaxations of a molecule in the DFT code, from several shapes and spins (3 atoms): 491 s on 8 vCPUs (AMD EPYC).", "search for the step's paths with the learned potential PET-MAD and D3(BJ), 2 runs (67 atoms): 775 to 1,215 s each on 16 vCPUs (AMD EPYC).", "starts for a second search with the learned potential PET-MAD and D3(BJ), 2 runs (67 atoms): 247 to 277 s each on 8 vCPUs (AMD EPYC).", "searches for saddles and their ends with a learned potential, and not DFT, 7 runs (67 atoms): 10 to 74 s each on one shared H100.", "single points on a second search's paths with the learned potential PET-MAD and D3(BJ), 2 runs (67 atoms): 24 to 36 s each on 4 vCPUs (AMD EPYC).", "r²SCAN+rVV10 search for saddles and their ends in the DFT code, with the learned potential PET-MAD choosing the steps, 2 runs (67 atoms): 1,744 to 2,489 s each on 16 vCPUs (AMD EPYC, Intel Xeon).", "r²SCAN+rVV10 relaxation of a molecule in the DFT code, with the learned potential PET-MAD choosing the steps, 4 runs (3 atoms): 167 to 428 s each on 8 vCPUs (AMD EPYC).", "r²SCAN+rVV10 single point of a molecule in the DFT code, with a search for lower electronic states, 3 runs (3 atoms): 35 to 117 s each on 8 vCPUs (AMD EPYC).", "rev-vdW-DF2 single point of a molecule in the DFT code, with a search for lower electronic states, 2 runs (3 atoms): 51 to 76 s each on 8 vCPUs (AMD EPYC).", "RPBE single point of a molecule in the DFT code, with a search for lower electronic states, 2 runs (3 atoms): 29 to 40 s each on 8 vCPUs (AMD EPYC).", "rev-vdW-DF2 single point, with a search for lower electronic states, 2 runs (67 atoms): 213 to 300 s each on 16 vCPUs (AMD EPYC).", "RPBE single point, with a search for lower electronic states, 2 runs (67 atoms): 294 to 512 s each on 16 vCPUs (AMD EPYC).", "rev-vdW-DF2 single points on 3 structures in the DFT code, with a search for lower electronic states, 2 runs (67 atoms): 1,034 to 1,092 s each on 16 vCPUs (AMD EPYC).", "RPBE single points on 3 structures in the DFT code, with a search for lower electronic states, 2 runs (67 atoms): 1,140 to 1,257 s each on 16 vCPUs (AMD EPYC).", "r²SCAN+rVV10 force constants by finite differences in the DFT code, 7 runs (64 to 67 atoms): 1,127 to 2,004 s each on 16 vCPUs (AMD EPYC).", "r²SCAN+rVV10 force constants by finite differences in the DFT code, 2 runs (3 atoms): 123 to 972 s each on 8 vCPUs (AMD EPYC).", "relaxations with a learned potential, and not DFT (67 atoms): 1 s on one shared H100.", "r²SCAN+rVV10 rough relaxation of a proposed saddle across its mode in the DFT code, with the learned potential PET-MAD choosing the steps, 3 runs (67 atoms): 122 to 191 s each on 16 vCPUs (AMD EPYC 9755, Intel Xeon 6975P-C).", "r²SCAN+rVV10 rough relaxation of a proposed minimum in the DFT code, with the learned potential PET-MAD choosing the steps, 4 runs (67 atoms): 141 to 346 s each on 16 vCPUs (AMD EPYC 9755)."]}